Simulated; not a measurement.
{"title": "First ligand exchange, on β-Si₃N₄(0001) with 6.0 NH₂ and 6.0 NH per nm²: SiMe₂(OMe)₂ binds at N–H and loses OMe as MeOH", "sort": "first ligand exchange", "process": "Steps of this sort occur in a precursor's half-cycle of atomic layer deposition. These molecules and this surface are one of many combinations that were calculated for comparison, and need not be a working process.", "equation": "N–H* + SiMe₂(OMe)₂ → N–SiMe₂(OMe)* + MeOH", "notation": "A star marks what is bound to the surface. Me is methyl and OMe is methoxo.", "surface": "β-Si₃N₄(0001) with 6.0 NH₂ and 6.0 NH per nm²", "molecules": ["SiMe₂(OMe)₂, dimethoxydimethylsilane", "MeOH, methanol"], "series": [{"series": "on several surfaces: SiMe₂(OMe)₂ binds at X–H and loses OMe as MeOH", "what_changes": "the surface", "here": "β-Si₃N₄(0001) with 6.0 NH₂ and 6.0 NH per nm²"}, {"series": "on β-Si₃N₄(0001) with 6.0 NH₂ and 6.0 NH per nm²: SiMe₂L₂ binds at N–H and loses L as HL", "what_changes": "the ligand L", "here": "OMe"}, {"series": "on β-Si₃N₄(0001) with 6.0 NH₂ and 6.0 NH per nm²: a precursor of Si binds at N–H and loses OMe as MeOH", "what_changes": "the rest of the precursor", "here": "SiMe₂(OMe)₂"}], "method": {"slab": "The slab was cut from the bulk crystal, with five atomic planes. Its lowest layers are held at the bulk's places, and their cut bonds are capped with H. Its top was annealed with the learned potential PET-MAD-S 1.6, and r²SCAN+rVV10 then chose among several forms. The cell has r²SCAN+rVV10's own lattice constants. The crystal's own narrow channels run straight through the slab, to its held back. For this record DFT relaxed all but the 60 held atoms of the slab's 159 (Si₄₅N₆₉H₄₅), in a periodic cell of 13.16 by 13.16 Å at 120° (1.50 nm²) that is 27.5 Å high. Any DFT that went into making the slab beforehand, as for its lattice constants, was done in our DFT code, another plane-wave PAW code.", "dft": "Plane-wave PAW DFT in VASP 6.6.1, with a cutoff of 500 eV, the Γ point alone, Gaussian smearing of 0.01 eV and a dipole correction. Each gas is one molecule in a box, at the same cutoff. The PAW datasets are VASP's C_GW_new, H_GW, N_GW_new, O_GW_new and Si, whose projectors are applied in real space on slabs. Structures were converged on r²SCAN+rVV10's own forces, to 0.03 eV/Å unless a doubt says otherwise, by our optimiser, in which a learned potential only chooses the next point. Each energy is then a single point from a fresh start, with its total moment held at a whole number. Where a closed shell on a slab had orbitals that polarise easily, or a narrow gap, a start with opposed moments was tried too, and a triplet if that won, if the gap was narrow or, in r²SCAN+rVV10, if one atom had filled and empty levels close together. A molecule with a small gap was tried at other total moments. Other methods began from r²SCAN+rVV10's moments, and on a slab kept an open shell's total. The lowest state is given, and that search can miss a lower one. The values in HSE06-D3(BJ), rev-vdW-DF2 and RPBE are such single points on r²SCAN+rVV10's structures, and not those methods' own minima or saddles. RPBE has no dispersion term, so can put a state that dispersion binds, as it does a large adsorbed molecule, far too high. Short launches in RPBE start each run, seed its spins, and print the charges of r²SCAN+rVV10's orbitals, which they then hold still. Their energies and forces, of which VASP can warn, aren't used.", "search": "Paths were searched with the potential PET-MAD (PET-MAD-S 1.6, learned from r²SCAN without spin), with D3(BJ) added. From 8 choices of reacting atoms it relaxed 224 poses with the bonds half made, tried to climb from 32 of them to saddles, and drove the bonds from 20 other starts, and found 34 paths, repeats included. The choices were of these sorts: at an NH₂ bonded to one Si, with that group's own hydrogen; at an NH bonded to two Si, with that group's own hydrogen; at an NH₂ bonded to one Si, whose proton is passed on by an NH bonded to two Si; at an NH bonded to two Si, whose proton is passed on by an NH₂ bonded to one Si. A second learned potential made 192 further searches for saddles and relaxed 200 poses of the adsorbed gas. The path that is given began as the second potential's proposal. 8 of the lowest paths were then tried in DFT. The record gives one that runs downhill from the gas if there is one, and otherwise the lowest, preferring those without side reactions. Each saddle has a negative curvature in DFT, and was followed down on both sides. A lower path, or another reaction altogether, may exist. Any barrier between the gas and the path's start wasn't searched for in DFT.", "clusters": "A value “on a cluster” is the slab's in HSE06-D3(BJ), plus the named method's less HSE06-D3(BJ)'s on C4H17NO2Si2, which is cut from each structure around the reacting atoms, with H on its 3 cut bonds. A gas is its own cluster. Those runs are PySCF's, all-electron and scalar-relativistic (X2C), with density fitting and no counterpoise correction. The functionals are in x2c-TZVPPall with added diffuse functions, and the VV10 and rVV10 terms are evaluated on densities that were converged without them. CCSD(T) is on restricted Hartree–Fock orbitals in x2c-TZVPPall, with a frozen core, and without the empty natural orbitals that MP2 and HSE06 hardly fill. MP2 adds those orbitals and the step to x2c-QZVPPall with diffuse functions, without extrapolating. Whatever the cluster leaves out, such as most of a molecule's binding by dispersion, stays the hybrid's. As a test of the cut, the change from r²SCAN+rVV10 to HSE06-D3(BJ) in the barrier differs by 0.02 eV between cluster and slab, or 2% of that value. In six other cases, ωB97M-V's values on a cluster lay a mean 0.07 eV (6%) from its values on the whole slab in our DFT code, mostly binding more, and 0.19 eV (25%) for one adsorption.", "zero_point_terms": "They are harmonic, from the vibrations of 19 atoms at and around the reacting bonds, with all the others held. Each is for r²SCAN+rVV10's own states, and needn't suit a method whose value is between others. None is given for a value whose free molecule isn't wholly among those atoms. DFT's are from central differences of 0.03 Å, which soften the turning of an X–H, so that a free H₂'s or HF's reads up to about 200i cm⁻¹. "}, "known_errors": ["This sort of step missed our check against measurements. Against 4 measured apparent activation energies, of silanes with silica's OH and of water with Al–CH₃, with zero-point terms added, r²SCAN+rVV10 was off by 0.27 eV on average (31% of their mean size), and too low in 2. On the same structures the error was 0.26 eV (30%) in HSE06-D3(BJ), 0.28 eV (33%) in rev-vdW-DF2, 0.48 eV (56%) in RPBE. Of 5 differences over 0.3 eV between those cases, r²SCAN+rVV10 had the right sign in 3, and was off by 0.45 eV (55%) on average. One reference was measured in supercritical CO₂, and one is our slope through two measured rates. No barrier of a metal precursor, or on a nitride, was checked. As a rough test of energies, one molecule's ligand exchanges in r²SCAN+rVV10 released this share of a whole cycle's measured heat, which includes the film's condensation: 72% for Al₂O₃. These checks, and any counts of repeated searches, are from calculations in our DFT code, another code. On our DFT code's structures for 81 cases, VASP's barriers and energies differed from that code's by a mean 0.016 eV in r²SCAN+rVV10 (1.4% of their mean size), by 0.009 eV or less in HSE06-D3(BJ) and RPBE (under 1%), and by 0.031 eV in rev-vdW-DF2 (3%). In the 38 quickest of 64 cases that were repeated whole, r²SCAN+rVV10's values differed by a median 0.013 eV (1%). But three of those searches ended with another path or site, and had values up to fourfold, or 1.5 eV, apart.", "In 97 random steps of this kind, searched with one potential, a second search with twice the tries found a path more than 0.1 eV lower, or one with no barrier, in 16, where barriers averaged 0.9 eV. Three slower ones hadn't ended, and neither search can find a mechanism that wasn't among its routes.", "In our DFT code, a finer k-mesh moved barriers and reaction energies by under 0.01 eV on average (under 1%), and by 0.17 eV at most.", "Energies are electronic ones, extrapolated to no smearing, with no zero-point, thermal or entropy terms and no spin–orbit coupling. They hold for this slab and coverage, and the slab's size wasn't varied for this case."], "doubts": ["Some of these results are doubtful; see the notes after them."], "reacting_bonds": {"site_and_mechanism": "at an NH₂ bonded to one Si, with that group's own hydrogen", "bonds_to_form": ["H137–O175", "Si160–N134"], "bonds_to_break": ["N134–H137", "Si160–O175"]}, "outcome": "One saddle was found on the path.", "values": [{"quantity": "barrier", "definition": "The energy of the saddle less that of the adsorbed complex. The path itself starts 0.66 eV above the latter, and no barrier between those two was calculated.", "eV": {"r²SCAN+rVV10": 1.18, "CCSD(T) on a cluster": 1.32, "HSE06-D3(BJ)": 1.18, "rev-vdW-DF2": 1.11, "RPBE": 1.77, "ωB97M-V on a cluster": 1.27}, "agreement": "The slab's 3 methods with dispersion span 0.07 eV, or 6% of r²SCAN+rVV10's value.", "zero_point_term_to_add_eV": {"r²SCAN+rVV10": -0.07}}, {"quantity": "saddle's energy from the gas", "definition": "The energy of the saddle less that of the reactants apart. It's negative where the saddle lies below the gas's level.", "eV": {"r²SCAN+rVV10": 0.59, "CCSD(T) on a cluster": 0.73, "HSE06-D3(BJ)": 0.57, "rev-vdW-DF2": 0.58, "RPBE": 1.97, "ωB97M-V on a cluster": 0.68}, "agreement": "The slab's 3 methods with dispersion agree on the sign, and span 0.02 eV, or 3% of r²SCAN+rVV10's value. RPBE, without dispersion, has the same sign as r²SCAN+rVV10."}, {"quantity": "reverse barrier", "definition": "The energy of the saddle less that of the path's end.", "eV": {"r²SCAN+rVV10": 0.94, "CCSD(T) on a cluster": 1.14, "HSE06-D3(BJ)": 1.03, "rev-vdW-DF2": 0.87, "RPBE": 1.16, "ωB97M-V on a cluster": 1.09}, "agreement": "The slab's 3 methods with dispersion span 0.16 eV, or 17% of r²SCAN+rVV10's value.", "zero_point_term_to_add_eV": {"r²SCAN+rVV10": -0.08}}, {"quantity": "largest rise", "definition": "Each method's own largest rise from one state to a later one, between the reactants and the products, among the states that it calculated. In r²SCAN+rVV10 it's from the adsorbed complex to the saddle.", "eV": {"r²SCAN+rVV10": 1.18, "CCSD(T) on a cluster": 1.32, "HSE06-D3(BJ)": 1.18, "rev-vdW-DF2": 1.11, "RPBE": 1.97, "ωB97M-V on a cluster": 1.27}, "agreement": "The slab's 3 methods with dispersion span 0.07 eV, or 6% of r²SCAN+rVV10's value.", "zero_point_term_to_add_eV": {"r²SCAN+rVV10": -0.07}}, {"quantity": "adsorption energy", "definition": "The energy of the adsorbed complex less that of the reactants apart. It's negative where the gas binds, before it reacts. Only places near the reacting sites were searched.", "eV": {"r²SCAN+rVV10": -0.58, "CCSD(T) on a cluster": -0.59, "HSE06-D3(BJ)": -0.62, "rev-vdW-DF2": -0.53, "RPBE": 0.2, "ωB97M-V on a cluster": -0.59}, "agreement": "The slab's 3 methods with dispersion agree on the sign, and span 0.09 eV, or 16% of r²SCAN+rVV10's value. RPBE, without dispersion, has the opposite sign to r²SCAN+rVV10."}, {"quantity": "reaction energy", "definition": "The energy of the products apart less that of the reactants apart. It's negative where the step releases energy. The surface after was relaxed from this path's end, and may not be in its lowest form.", "eV": {"r²SCAN+rVV10": 0.11, "CCSD(T) on a cluster": 0.0, "HSE06-D3(BJ)": -0.05, "rev-vdW-DF2": 0.12, "RPBE": 0.7, "ωB97M-V on a cluster": 0.0}, "agreement": "The slab's 3 methods with dispersion disagree on the sign, and span 0.17 eV, or 155% of r²SCAN+rVV10's value. RPBE, without dispersion, has the same sign as r²SCAN+rVV10."}, {"quantity": "reaction energy before anything leaves", "definition": "The energy of the path's end less that of the reactants apart.", "eV": {"r²SCAN+rVV10": -0.35, "CCSD(T) on a cluster": -0.42, "HSE06-D3(BJ)": -0.47, "rev-vdW-DF2": -0.29, "RPBE": 0.81, "ωB97M-V on a cluster": -0.42}, "agreement": "The slab's 3 methods with dispersion agree on the sign, and span 0.18 eV, or 51% of r²SCAN+rVV10's value. RPBE, without dispersion, has the opposite sign to r²SCAN+rVV10."}, {"quantity": "desorption energy of what leaves", "definition": "The energy of the products apart less that of the path's end. It includes the surface's relaxation afterwards, and no barrier to it was searched for.", "eV": {"r²SCAN+rVV10": 0.46, "CCSD(T) on a cluster": 0.41, "HSE06-D3(BJ)": 0.41, "rev-vdW-DF2": 0.41, "RPBE": -0.11, "ωB97M-V on a cluster": 0.42}, "agreement": "The slab's 3 methods with dispersion agree on the sign, and span 0.05 eV, or 11% of r²SCAN+rVV10's value. RPBE, without dispersion, has the opposite sign to r²SCAN+rVV10.", "zero_point_term_to_add_eV": {"r²SCAN+rVV10": -0.04}}], "rate_constants": {"about": "log₁₀ of rates in s⁻¹ over one saddle at one site, by harmonic transition-state theory. Each takes its method's energies, and r²SCAN+rVV10's quantum vibrations of the atoms that the zero-point terms cover, with those under 50 cm⁻¹ raised to that. The spread is that of the methods with dispersion. It isn't the whole error, since tunnelling, other paths, anharmonic motion and the other atoms' entropy are left out. None is given where a barrier is too low for the theory, or from a molecule that the method binds by under 3kT. They haven't been checked against measurements, and aren't rates of growth or etching.", "tables": [{"of": "From the adsorbed complex over the saddle. The molecule can desorb instead, so this doesn't rank gases by how readily they react.", "rates": [{"celsius": 100, "log10_per_second": {"r²SCAN+rVV10": -3.8, "CCSD(T) on a cluster": -5.7, "HSE06-D3(BJ)": -3.9, "rev-vdW-DF2": -2.9, "RPBE": null, "ωB97M-V on a cluster": -5.0}, "spread_in_decades": 2.8}, {"celsius": 200, "log10_per_second": {"r²SCAN+rVV10": -0.7, "CCSD(T) on a cluster": -2.2, "HSE06-D3(BJ)": -0.8, "rev-vdW-DF2": 0.0, "RPBE": null, "ωB97M-V on a cluster": -1.7}, "spread_in_decades": 2.2}, {"celsius": 300, "log10_per_second": {"r²SCAN+rVV10": 1.3, "CCSD(T) on a cluster": 0.0, "HSE06-D3(BJ)": 1.2, "rev-vdW-DF2": 1.8, "RPBE": null, "ωB97M-V on a cluster": 0.5}, "spread_in_decades": 1.8}, {"celsius": 400, "log10_per_second": {"r²SCAN+rVV10": 2.7, "CCSD(T) on a cluster": 1.6, "HSE06-D3(BJ)": 2.6, "rev-vdW-DF2": 3.2, "RPBE": null, "ωB97M-V on a cluster": 2.0}, "spread_in_decades": 1.6}]}, {"of": "Backwards from the path's end over the saddle. The molecule can desorb instead, so this doesn't rank gases by how readily they react.", "rates": [{"celsius": 100, "log10_per_second": {"r²SCAN+rVV10": -0.1, "CCSD(T) on a cluster": -2.8, "HSE06-D3(BJ)": -1.3, "rev-vdW-DF2": 0.9, "RPBE": null, "ωB97M-V on a cluster": -2.1}, "spread_in_decades": 3.7}, {"celsius": 200, "log10_per_second": {"r²SCAN+rVV10": 2.4, "CCSD(T) on a cluster": 0.2, "HSE06-D3(BJ)": 1.4, "rev-vdW-DF2": 3.1, "RPBE": null, "ωB97M-V on a cluster": 0.7}, "spread_in_decades": 2.9}, {"celsius": 300, "log10_per_second": {"r²SCAN+rVV10": 3.9, "CCSD(T) on a cluster": 2.2, "HSE06-D3(BJ)": 3.1, "rev-vdW-DF2": 4.6, "RPBE": null, "ωB97M-V on a cluster": 2.6}, "spread_in_decades": 2.4}, {"celsius": 400, "log10_per_second": {"r²SCAN+rVV10": 5.1, "CCSD(T) on a cluster": 3.5, "HSE06-D3(BJ)": 4.4, "rev-vdW-DF2": 5.6, "RPBE": null, "ωB97M-V on a cluster": 3.9}, "spread_in_decades": 2.1}]}]}, "notes": ["A separate search over sites and conformers found no product of this equation alone that lies more than 0.05 eV below this path's.", "HSE06-D3(BJ)'s exact exchange is on VASP's coarser grid (PRECFOCK = Fast). "], "states": {"about": "All of these are r²SCAN+rVV10's, unless a key names another method. An atom's number is its place in the cell, and a bonded neighbour is any atom within about 1.3 times the sum of the covalent radii, which at a saddle can be a mere contact. Energies count from the surface before the step, with any arriving gas far away. An imaginary wavenumber is from DFT's curvature along a direction that the optimiser's model gave, so its size is roughly a lower limit. Stiff vibrations are the harmonic ones above 1300 cm⁻¹, of the atoms around the reacting bonds alone. A slab's gap and edges are those of the whole thin slab at its k-points, surface states and underside included, so they aren't the material's own. Where a molecule has no bound empty level, its LUMO is a state of its box. The dipole is the whole cell's, and is positive where its positive end is on top. Bader's charges are from VASP's smooth valence density, in basins that critic2 found, and in tests lay up to 0.23 e from those of our DFT code (about 6% of Si's, and 10% of H's). ", "in_order": [{"state": "the surface before the step", "is": "a minimum", "lengths_Å": {"N134–H137": 1.01}, "stiff_vibrations_per_cm": [1526, 3502, 3602], "bonded_neighbours_Å": {"N134": "H140 1.01, H137 1.01, Si86 1.73", "H137": "N134 1.01"}, "bader_charges_e": {"N134": -1.65, "H137": 0.41}, "gap_eV": {"r²SCAN+rVV10": 3.7, "HSE06-D3(BJ)": 4.14}, "band_edges_from_the_vacuum_eV": {"r²SCAN+rVV10": {"highest_filled": -4.24, "lowest_empty": -0.54}, "HSE06-D3(BJ)": {"highest_filled": -4.87, "lowest_empty": -0.73}}, "dipole_e_Å": 0.75}, {"state": "the arriving gas", "is": "a molecule of SiC₄H₁₂O₂", "lengths_Å": {"Si160–O175": 1.65}, "bonded_neighbours_Å": {"Si160": "O170 1.65, O175 1.65, C165 1.85, C161 1.85", "O175": "C174 1.42, Si160 1.65"}, "bader_charges_e": {"Si160": 3.0, "O175": -1.39}, "homo_lumo_gap_eV": {"r²SCAN+rVV10": 6.46, "HSE06-D3(BJ)": 6.97}}, {"state": "the adsorbed complex", "is": "a minimum off the path, the lowest that was found with the gas whole, which may lie at another site", "energy_eV": -0.58, "lengths_Å": {"Si160–O175": 1.64, "O170–H155": 2.08, "O175–H147": 2.13}, "bonded_neighbours_Å": {"H147": "N143 1.01", "H155": "N152 1.01", "Si160": "O175 1.64, O170 1.65, C165 1.85, C161 1.86", "O170": "C169 1.42, Si160 1.65", "O175": "C174 1.43, Si160 1.64"}, "bader_charges_e": {"H147": 0.46, "H155": 0.46, "Si160": 3.01, "O170": -1.4, "O175": -1.39, "sum over the atoms from the gas": 0.01}, "gap_eV": {"r²SCAN+rVV10": 3.47, "HSE06-D3(BJ)": 3.81}, "dipole_e_Å": 1.04}, {"state": "the path's start", "is": "a minimum", "energy_eV": 0.07, "lengths_Å": {"H137–O175": 2.03, "Si160–N134": 1.93, "N134–H137": 1.02, "Si160–O175": 1.78}}, {"state": "the saddle", "is": "a saddle", "energy_eV": 0.59, "lengths_Å": {"H137–O175": 1.34, "Si160–N134": 1.82, "N134–H137": 1.17, "Si160–O175": 2.25}, "angles_deg": {"N134–H137–O175": 139, "Si160–O175–H137": 65, "H137–N134–Si160": 86, "O175–Si160–N134": 70}, "imaginary_wavenumber_per_cm": 585, "bonded_neighbours_Å": {"N134": "H140 1.03, H137 1.17, Si86 1.78, Si160 1.82", "H137": "N134 1.17", "Si160": "O170 1.72, O175 2.25, N134 1.82, C161 1.86, C165 1.87", "O175": "C174 1.40, Si160 2.25"}, "bader_charges_e": {"N134": -1.89, "H137": 0.56, "Si160": 2.94, "O175": -1.25}, "gap_eV": {"r²SCAN+rVV10": 3.86, "HSE06-D3(BJ)": 4.36}, "dipole_e_Å": 0.5}, {"state": "the path's end", "is": "a minimum", "energy_eV": -0.35, "lengths_Å": {"H137–O175": 0.98, "Si160–N134": 1.71, "N134–H137": 3.43, "Si160–O175": 3.41}, "bonded_neighbours_Å": {"N134": "H140 1.02, Si160 1.71, Si86 1.72", "H137": "O175 0.98", "Si160": "O170 1.68, N134 1.71, C165 1.86, C161 1.86", "O175": "H137 0.98, C174 1.41"}, "bader_charges_e": {"N134": -2.03, "H137": 0.64, "Si160": 2.98, "O175": -1.22}, "gap_eV": {"r²SCAN+rVV10": 3.78, "HSE06-D3(BJ)": 4.2}, "dipole_e_Å": 0.63}, {"state": "the surface after the step", "is": "a minimum", "lengths_Å": {"Si160–N134": 1.7}, "bonded_neighbours_Å": {"N134": "H140 1.03, Si160 1.70, Si86 1.73", "Si160": "O170 1.67, N134 1.70, C161 1.86, C165 1.86"}, "bader_charges_e": {"N134": -2.04, "Si160": 2.98}, "gap_eV": {"r²SCAN+rVV10": 3.69, "HSE06-D3(BJ)": 4.13}, "band_edges_from_the_vacuum_eV": {"r²SCAN+rVV10": {"highest_filled": -4.24, "lowest_empty": -0.55}, "HSE06-D3(BJ)": {"highest_filled": -4.82, "lowest_empty": -0.7}}, "dipole_e_Å": 0.76}, {"state": "the leaving gas", "is": "a molecule of CH₄O", "lengths_Å": {"H137–O175": 0.96}, "stiff_vibrations_per_cm": [1367, 1467, 1488, 1501, 2983, 3037, 3109, 3797], "bonded_neighbours_Å": {"H137": "O175 0.96", "O175": "H137 0.96, C174 1.42"}, "bader_charges_e": {"H137": 0.61, "O175": -1.17}, "homo_lumo_gap_eV": {"r²SCAN+rVV10": 6.38, "HSE06-D3(BJ)": 7.05}}]}, "structures": {"about": "Positions in Å of the reacting groups and the atoms that hold them, with the vacuum along +z. The slab is periodic in its plane, so two bonded atoms may be printed a cell apart. The minima and saddles are r²SCAN+rVV10's.", "the path's start": "Si86 1.53 9.84 12.97; N134 1.93 8.90 14.45; H137 2.84 8.45 14.36; H140 1.26 8.12 14.47; Si160 2.01 9.64 16.23; C161 2.24 11.33 17.08; H162 1.63 11.39 17.99; H163 3.27 11.55 17.38; H164 1.90 12.13 16.43; C165 1.81 8.15 17.37; H166 2.39 8.25 18.29; H167 2.20 7.26 16.86; H168 0.77 7.94 17.65; C169 -0.58 10.40 16.90; O170 0.29 9.96 15.88; H171 -1.62 10.22 16.58; H172 -0.48 11.47 17.11; H173 -0.42 9.86 17.85; C174 4.71 9.56 16.90; O175 3.75 9.43 15.89; H176 5.33 10.46 16.75; H177 5.37 8.69 16.90; H178 4.26 9.64 17.90", "the saddle": "Si86 1.53 9.84 12.98; N134 1.90 8.90 14.45; H137 2.99 8.65 14.78; H140 1.47 7.98 14.30; Si160 1.65 9.44 16.18; C161 2.38 11.00 16.90; H162 1.93 11.15 17.89; H163 3.46 10.94 17.03; H164 2.11 11.88 16.31; C165 1.41 7.98 17.31; H166 2.19 7.91 18.07; H167 1.44 7.05 16.74; H168 0.44 8.02 17.81; C169 -0.76 10.51 16.94; O170 0.04 9.97 15.91; H171 -1.79 10.59 16.57; H172 -0.42 11.52 17.22; H173 -0.76 9.89 17.84; C174 4.42 7.75 16.53; O175 3.79 8.80 15.84; H176 5.36 7.48 16.04; H177 3.80 6.84 16.57; H178 4.64 8.04 17.56", "the path's end": "Si86 1.52 9.81 13.03; N134 1.94 8.90 14.43; H137 4.25 6.53 15.32; H140 1.84 7.91 14.21; Si160 1.58 9.24 16.06; C161 2.85 10.30 16.92; H162 2.80 10.19 18.01; H163 3.86 10.00 16.60; H164 2.70 11.35 16.68; C165 1.24 7.67 16.99; H166 2.12 7.02 16.96; H167 0.39 7.14 16.55; H168 1.00 7.86 18.04; C169 -0.49 10.59 17.20; O170 0.15 10.13 16.02; H171 -1.40 11.13 16.91; H172 0.16 11.28 17.77; H173 -0.77 9.76 17.85; C174 5.43 6.91 16.81; O175 4.35 7.27 15.96; H176 6.34 6.68 16.24; H177 5.20 6.03 17.43; H178 5.64 7.75 17.47"}, "notes_on_the_results": {"doubts": ["The path's start lies 0.66 eV above the adsorbed complex. No path up to it was converged, so a higher saddle may lie there. Or a much easier way may start from that complex."]}, "run_times": ["search for the step's paths with the learned potential PET-MAD and D3(BJ) (178 atoms): 9,506 s on 16 vCPUs (AMD EPYC).", "first guesses at the step's saddles with the learned potential PET-MAD and D3(BJ) (178 atoms): 951 s on 16 vCPUs (Intel Xeon).", "searches for saddles and their ends with a learned potential, and not DFT, 3 runs (178 atoms): 29 to 559 s each on one shared H100.", "relaxations with a learned potential, and not DFT, 2 runs (172 to 178 atoms): 43 s each on one shared H100.", "checks of the proposed structures with the learned potential PET-MAD and D3(BJ), 2 runs (178 atoms): 69 to 3,085 s each on 8 vCPUs (AMD EPYC, Intel Xeon).", "search for the lowest product with the learned potential PET-MAD and D3(BJ) (178 atoms): 875 s on 16 vCPUs (AMD EPYC).", "single points of a molecule or a capped cluster in HSE06-D3(BJ), ωB97M-V, r²SCAN+rVV10, in a triple-zeta basis, in PySCF, 7 runs (6 to 26 atoms): 24 to 183 s each on 8 vCPUs (AMD EPYC, Intel Xeon).", "CCSD(T) of a molecule or a capped cluster in a triple-zeta basis, with MP2 in a quadruple-zeta one, in PySCF, 2 runs (6 to 7 atoms): 11 to 16 s each on 8 vCPUs (AMD EPYC, Intel Xeon).", "CCSD(T) of a molecule or a capped cluster in a triple-zeta basis, with MP2 in a quadruple-zeta one, in PySCF, 5 runs (19 to 26 atoms): 147 to 1,021 s each on 16 vCPUs (AMD EPYC)."]}